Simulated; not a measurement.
{"formula": "La4Pb3", "space_group": "I-43d", "property": "shifts of the vibrations at Γ with pressure", "method": {"name": "harmonic modes at Γ, from force constants by perturbation theory in r²SCAN, in cells with 2% less and more volume, with the shape and atoms relaxed", "program": "The DFT code, with our own scripts for the modes and their slopes", "known_error": "In our only test on a metal, Sb, the slope was nearly twice the measured one, while in 14 insulators without moments, half of 62 measured slopes, all under 10 cm⁻¹ per GPa, were met within 0.4."}, "notes": ["A Grüneisen parameter is −d ln ν/d ln V, and a slope is that times the frequency over the bulk modulus, both at zero pressure and 0 K.", "Under 50 cm⁻¹ neither a Grüneisen parameter nor a slope counts as a value, since a small error in the forces can change them much.", "In our tests, two codes' Grüneisen parameters differed by up to 0.15 for lines above 170 cm⁻¹, and mostly by up to 0.4 for those from 90 to 150, and none under 90 was compared. For a line near 90 cm⁻¹ that pressure softens fast, they were −5.9 and −4.4.", "In our tests on 20 non-magnetic metals in r²SCAN, 1.5 times the k-points along each axis changed the highest line's Grüneisen parameter by 3% or less in 18, and by 10 and 14% in the other two.", "The k-points can move a metal's low modes far: in our tests a denser mesh raised one by half in one metal, and made a large imaginary one real in another.", "The vibrations are calculated without spin–orbit coupling, which can shift them with such heavy atoms."], "caution": "Some of these results are doubtful; see the notes after them.", "values": {"highest_mode_slope_cm-1_per_GPa": 3.3, "highest_mode_gruneisen_parameter": 1.3, "least_gruneisen_parameter_of_modes_from_50_cm-1": 0.5, "modes": [{"frequency_cm-1": 47, "symmetry": "T2", "allowed_in": "Raman and infrared", "gruneisen_parameter": null, "slope_cm-1_per_GPa": null, "kinetic_energy_and_motion": "La 58%, Pb 42%"}, {"frequency_cm-1": 48, "symmetry": "T1", "allowed_in": "neither Raman nor infrared", "gruneisen_parameter": null, "slope_cm-1_per_GPa": null, "kinetic_energy_and_motion": "La 62%, Pb 38%"}, {"frequency_cm-1": 59, "symmetry": "E", "allowed_in": "Raman", "gruneisen_parameter": 2.4, "slope_cm-1_per_GPa": 3.0, "kinetic_energy_and_motion": "Pb 97%"}, {"frequency_cm-1": 59, "symmetry": "A2", "allowed_in": "neither Raman nor infrared", "gruneisen_parameter": 1.4, "slope_cm-1_per_GPa": 1.8, "kinetic_energy_and_motion": "Pb 95%"}, {"frequency_cm-1": 63, "symmetry": "T2", "allowed_in": "Raman and infrared", "gruneisen_parameter": 2.5, "slope_cm-1_per_GPa": 3.4, "kinetic_energy_and_motion": "Pb 78%, La 22%"}, {"frequency_cm-1": 63, "symmetry": "T1", "allowed_in": "neither Raman nor infrared", "gruneisen_parameter": 0.5, "slope_cm-1_per_GPa": 0.7, "kinetic_energy_and_motion": "Pb 56%, La 44%"}, {"frequency_cm-1": 83, "symmetry": "A1", "allowed_in": "Raman", "gruneisen_parameter": 1.5, "slope_cm-1_per_GPa": 2.7, "kinetic_energy_and_motion": "La 100%"}, {"frequency_cm-1": 89, "symmetry": "T2", "allowed_in": "Raman and infrared", "gruneisen_parameter": 0.9, "slope_cm-1_per_GPa": 1.8, "kinetic_energy_and_motion": "La 66%, Pb 34%"}, {"frequency_cm-1": 94, "symmetry": "E", "allowed_in": "Raman", "gruneisen_parameter": 1.0, "slope_cm-1_per_GPa": 2.0, "kinetic_energy_and_motion": "La 98%"}, {"frequency_cm-1": 94, "symmetry": "T1", "allowed_in": "neither Raman nor infrared", "gruneisen_parameter": 1.0, "slope_cm-1_per_GPa": 2.1, "kinetic_energy_and_motion": "Pb 51%, La 49%"}, {"frequency_cm-1": 100, "symmetry": "T2", "allowed_in": "Raman and infrared", "gruneisen_parameter": 1.2, "slope_cm-1_per_GPa": 2.6, "kinetic_energy_and_motion": "La 52%, Pb 48%"}, {"frequency_cm-1": 104, "symmetry": "T2", "allowed_in": "Raman and infrared", "gruneisen_parameter": 1.3, "slope_cm-1_per_GPa": 3.0, "kinetic_energy_and_motion": "La 56%, Pb 44%"}, {"frequency_cm-1": 106, "symmetry": "A2", "allowed_in": "neither Raman nor infrared", "gruneisen_parameter": 1.7, "slope_cm-1_per_GPa": 4.0, "kinetic_energy_and_motion": "La 95%"}, {"frequency_cm-1": 110, "symmetry": "T1", "allowed_in": "neither Raman nor infrared", "gruneisen_parameter": 1.5, "slope_cm-1_per_GPa": 3.5, "kinetic_energy_and_motion": "La 57%, Pb 43%"}, {"frequency_cm-1": 113, "symmetry": "E", "allowed_in": "Raman", "gruneisen_parameter": 0.9, "slope_cm-1_per_GPa": 2.3, "kinetic_energy_and_motion": "La 99%"}, {"frequency_cm-1": 116, "symmetry": "T1", "allowed_in": "neither Raman nor infrared", "gruneisen_parameter": 1.3, "slope_cm-1_per_GPa": 3.3, "kinetic_energy_and_motion": "La 89%"}], "bulk_modulus_GPa": 46}, "structure": {"cell": {"a": 9.932}, "sites": [["La", "16c", 0.068, 0.068, 0.068], ["Pb", "12a", 0.375, 0, 0.25]], "relaxed_in": "r²SCAN", "starting_structure": "a measured one from the Crystallography Open Database"}, "ground_state": {"method": "r²SCAN", "program": "dft", "energy_above_hull_meV_per_atom": 0, "magnetic_order": "none"}, "notes_on_the_results": {"notes": ["If it's really a metal, free electrons largely hide the infrared lines.", "A separate calculation of its harmonic spectrum, by frozen waves, found no imaginary mode at its own wavevectors.", "The remaining notes are on the crystal's structure and ground state.", "Spin–orbit coupling takes the ground state's density of states at the Fermi level from 0.05 to 0.00 per eV per atom."]}, "run_times": {"this_property": ["r²SCAN relaxation in a fixed cell, 3 runs (14 atoms, 6×6×6 k-mesh, 3 steps): 20 to 49 s each on 16 vCPUs, summing to 90 s.", "r²SCAN DFPT Γ-point phonons with their ground state, 3 runs (14 atoms, 6×6×6 k-mesh): 11 to 14 min each on 16 vCPUs, summing to 37 min.", "Together these used 10 vCPU-hours."]}}